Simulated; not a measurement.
{"formula": "ScZr2Ni3Al3", "space_group": "Amm2", "property": "electric field gradients and quadrupole couplings", "method": {"name": "r²SCAN", "program": "our DFT code", "known_error": "In our tests on 74 crystals, 83 quadrupole couplings of various elements lay typically 10% from the measured ones, and within 25% four times in five, though small ones can be far off."}, "notes": ["The gradients are for atoms at rest. Vzz is the tensor's principal value of largest size. A coupling is the size of eQVzz/h, for the isotope's tabulated quadrupole moment Q (Stone, IAEA, INDC(NDS)-0833, 2021). A site's number counts its element's sites in the structure's order."], "caution": "Some of these results are doubtful; see the notes after them.", "structure": {"cell": {"a": 3.445, "b": 11.946, "c": 6.904}, "sites": [["Sc", "2a", 0, 0, 0], ["Zr", "4d", 0, 0.2061, 0.3835], ["Ni", "2a", 0, 0, 0.5863], ["Ni", "4e", 0.5, 0.1687, 0.0916], ["Al", "2b", 0.5, 0, 0.3387], ["Al", "4e", 0.5, 0.1233, 0.714]], "relaxed_in": "r²SCAN", "starting_structure": "a calculated one from the Open Quantum Materials Database"}, "values": {"sites": {"Sc": {"Vzz_1e21_V_per_m2": 1.2, "asymmetry": 0.75, "isotope": "45Sc", "quadrupole_coupling_size_MHz": 6.4, "highest_NQR_line_MHz": 1.29}, "Zr": {"Vzz_1e21_V_per_m2": 3.57, "asymmetry": 0.53, "isotope": "91Zr", "quadrupole_coupling_size_MHz": 15.2, "highest_NQR_line_MHz": 4.34}, "Ni1": {"Vzz_1e21_V_per_m2": 3.32, "asymmetry": 0.04, "isotope": "61Ni", "quadrupole_coupling_size_MHz": 13.0, "highest_NQR_line_MHz": 6.5}, "Ni2": {"Vzz_1e21_V_per_m2": 7.39, "asymmetry": 0.16, "isotope": "61Ni", "quadrupole_coupling_size_MHz": 28.9, "highest_NQR_line_MHz": 14.5}, "Al1": {"Vzz_1e21_V_per_m2": -0.85, "asymmetry": 0.88, "Vzz_axis": "along b", "isotope": "27Al", "quadrupole_coupling_size_MHz": 3.02, "highest_NQR_line_MHz": 0.815}, "Al2": {"Vzz_1e21_V_per_m2": 0.78, "asymmetry": 0.14, "Vzz_axis": "along a", "isotope": "27Al", "quadrupole_coupling_size_MHz": 2.78, "highest_NQR_line_MHz": 0.831}}}, "ground_state": {"method": "r²SCAN", "program": "our DFT code", "energy_above_hull_meV_per_atom": 0, "magnetic_order": "none"}, "notes_on_the_results": {"notes": ["By Löwdin's projections, Al1's p orbital along the axis of Vzz holds 0.94 electrons, and the two across it 0.84 each on average; Al2's p orbital along the axis of Vzz holds 0.83 electrons, and the two across it 0.89 each on average. These counts move charge from anions to cations, so they compare only between sites with like neighbours, and to about 0.03 electron. In our tests an imbalance of under 0.2 electron followed the gradient poorly.", "The gradient at Ni1 and Ni2 is less sure than the known error says. In our repeats of gradients over 0.3 × 10²¹ V/m² that passed our other checks, our DFT code's and VASP's sizes differed by over a quarter at 17 of 48 sites of Ni and 12 of 44 of Ir, against 4% of all others.", "At Sc, Zr, Ni1 and Ni2, a coarser mesh of k-points may change the gradient by up to a quarter, or by 0.04 × 10²¹ V/m² where it is small.", "Where the asymmetry is near 1, Vzz's sign and axis say little."]}, "run_times": {"this_property": ["Our DFT code, r²SCAN single point with electric field gradients, 2 runs (9 atoms): 21 s (1,296 k-points) and 35 s (2,880 k-points) on 16 vCPUs (AMD EPYC).", "Our DFT code, r²SCAN single point (9 atoms, 600 k-points): 44 s on 4 vCPUs (AMD EPYC).", "Together these used 18 vCPU-minutes."]}}